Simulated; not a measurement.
{"formula": "Mn2RuN", "space_group": "R3m", "property": "Bader charges", "method": {"name": "r²SCAN, with Bader's analysis of the density", "program": "our DFT code", "known_error": "In our tests on over 100 crystals, our DFT code's and VASP's mean charges of an element differed by 0.01 e in the median, and by about 0.3 e at most, in perchlorates, where our DFT code's match a calculation with all the electrons."}, "notes": ["A Bader charge is not an oxidation state: in a salt it's usually smaller, and in an alloy it also counts how the atoms share the space.", "Our own script averages the atoms' charges, and gives any maximum of the density on a bond between two like atoms of a non-metal or metalloid to those atoms.", "Electrons between the atoms, as in an electride, count as an atom's unless the density has a maximum there.", "The remaining notes are on the crystal's structure and ground state.", "r²SCAN can give a metal moments that are too large, or that the real one lacks, and can choose the wrong order.", "r²SCAN's large moments on Mn made several metals' volumes over 5% too large in our tests."], "caution": "The crystal's structure or ground state is in some doubt; see the notes after the results.", "structure": {"cell": {"a": 2.806, "c": 19.698}, "sites": [["Mn", "3a", 0, 0, 0], ["Mn", "3a", 0, 0, 0.2112], ["Ru", "3a", 0, 0, 0.4401], ["N", "3a", 0, 0, 0.6046]], "relaxed_in": "r²SCAN", "starting_structure": "a calculated one from the Alexandria database"}, "values": {"mean_charges_e": {"Mn": 1.01, "Ru": -0.53, "N": -1.49}, "mean_basin_volumes_Å3": {"Mn": 9.4, "Ru": 16.7, "N": 9.4}}, "ground_state": {"method": "r²SCAN", "program": "our DFT code", "energy_above_hull_meV_per_atom": 101, "magnetic_order": "antiferromagnetic"}, "notes_on_the_results": {"notes": ["The remaining notes are on the crystal's structure and ground state.", "In its magnetic order, a distortion strains the crystal by up to 0.5% and shifts atoms by up to 0.05 Å, which is averaged out in the structure that is given."]}, "run_times": {"this_property": ["Our DFT code, r²SCAN single point with Bader charges (8 atoms, 3,136 k-points, spin-polarised): 69 s on 16 vCPUs (AMD EPYC)."]}}